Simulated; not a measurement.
{"material": "amorphous Sb₃₄Ge₂₉Te₃₇", "family": "selector and phase-change alloys", "design": {"base": "Ge", "second": "Te", "second_percent": 37, "third": "Sb", "third_percent": 34, "fourth": null, "fourth_percent": 0}, "nominal_atomic_percent": {"Ge": 29.0, "Sb": 34.0, "Te": 37.0}, "method": "One cell of this glass, which learned potentials quenched from the melt and DFT then relaxed. One cell's values scatter about the glass's. The melts were cooled under a load, which was chosen to bring six trial glasses near their measured densities. So fast a quench leaves more disorder than a real glass has, and the composition may really crystallise or unmix. The cells were relaxed in r²SCAN+rVV10 at one k-point, without spin, first by VASP and then more tightly by our DFT code, which moved this cell's atoms by up to 0.59 Å. The density, the neighbours, the spectrum and HSE06's levels are our DFT code's, of the cells as it left them. The moduli, the formation energy and any dielectric constant are VASP's, of the cells as VASP had left them. A cell counts as relaxed if no force is over 0.15 eV/Å. A learned potential proposes how the ions follow a strain or a field, and directions in which it slides are pinned. That can leave one cell's modulus a fifth too high. The moduli are Voigt's averages, an upper bound. Neighbours are counted within 0.4 Å of the sum of their covalent radii but not across four-membered rings, and their means are over the atoms. The mean bond length averages each kind of bond's median. The formation energy is from the elements' crystals and molecules, whose runs had their own cutoff and k-meshes, with no correction. The electrons' responses are plain r²SCAN's. The spectrum is our DFT code's, of independent electrons on a 2×2×2 mesh, with the empty bands raised by HSE06's shift. Tauc's line is fitted where α is 100,000 to 400,000 per cm. The index is at 1550 nm, from that spectrum alone. The index leaves out the defects' absorption, below the Tauc gap or under 0.25 eV in r²SCAN. A nearly gapless cell's index can be a fifth from the others'. In plain r²SCAN this cell's gap is 0.44 eV at Γ, but 0.19 eV on the spectrum's mesh, so a gap at Γ overstates its band gap.", "check_against_measurements": {"summary": "Against measurements on chalcogenide films and glasses, this method's mean error, and its root-mean-square error in a change, were: density 3% low and 4% (32 cases, and 1 with no value); Young's modulus 14% low and 20% (32 cases); index 7% high and 11% (18 cases); dielectric constant κ 4% high and 24% (8 cases, and 2 with no value); Tauc gap 22% low and 29% (27 cases). Over amorphous materials of all sorts, they were 1% high and 2% for 50 bond lengths, and 1% high and 13% for 53 coordination numbers. Between like materials the Tauc gap did no better than predicting no change. There were too few cases to judge dielectric constant κ. No formation energy or thermal conductivity was compared. The check didn't have our DFT code's relaxation, spectra and levels, so the errors with those are untested.", "properties": {"density": {"bar": "met", "least_change_taken_as_resolved": "10%"}, "Young's modulus": {"bar": "missed, with an error in a change of 20%, against a bar of 13% and 44% for predicting no change", "least_change_taken_as_resolved": "22%"}, "refractive index": {"bar": "missed, with an error in a change of 11%, against a bar of 3.5% and 22% for predicting no change", "least_change_taken_as_resolved": "13%"}, "mean bond length": {"bar": "missed, with an error in a change of 2.7% among films, against a bar of 2% and 22% for predicting no change", "least_change_taken_as_resolved": "4%"}, "mean coordination number": {"bar": "missed, with an error in a change of 13% (15% among films), against a bar of 10% and 69% for predicting no change", "least_change_taken_as_resolved": "17%"}}, "failed": {"Tauc gap, between like materials": "an error in a change of 29%, against a bar of 9% and 24% for predicting no change"}}, "atoms_in_the_cell": {"Ge": 29, "Sb": 34, "Te": 37}, "density_g_per_cm3": 5.772, "youngs_modulus_gpa": null, "mean_coordination": 3.0, "mean_bond_length_angstrom": 2.754, "formation_energy_ev_per_atom": 0.082, "refractive_index": null, "tauc_gap_ev": 0.316, "bulk_modulus_gpa": null, "shear_modulus_gpa": null, "hse06_gap_between_levels_at_gamma_ev": 0.615, "failures": ["It gave no response to a field. As VASP had left it, its gap in r²SCAN is under 0.25 eV on the spectrum's finer mesh, which is too narrow for a finite field, and its response is left out."], "structure_from_the_learned_potential": {"cubic_cell_side_angstrom": 14.556, "positions_angstrom": {"Ge": [[4.121, 14.421, 3.58], [5.597, 6.894, 13.465], [9.538, 11.04, 12.087], [3.434, 10.582, 7.685], [10.782, 11.816, 7.775], [6.554, 10.246, 0.324], [13.466, 3.796, 8.641], [13.482, 12.172, 13.074], [7.032, 8.875, 3.835], [0.144, 2.781, 4.186], [3.927, 13.041, 7.772], [0.6, 1.806, 8.526], [10.205, 13.356, 11.318], [12.989, 5.357, 11.697], [1.606, 14.096, 7.299], [3.758, 0.511, 10.872], [10.83, 1.507, 3.6], [3.052, 6.996, 10.183], [1.441, 10.36, 6.244], [9.0, 1.854, 7.306], [10.356, 3.64, 0.145], [10.491, 13.882, 0.597], [5.201, 3.803, 11.382], [0.957, 11.389, 4.057], [2.216, 6.614, 12.567], [12.486, 2.359, 5.225], [9.253, 2.965, 2.339], [12.558, 12.747, 6.22], [7.025, 11.227, 7.846]], "Sb": [[6.962, 1.922, 5.336], [13.003, 8.465, 14.047], [7.875, 4.471, 4.128], [5.203, 11.324, 11.566], [3.148, 8.208, 3.705], [2.475, 5.534, 8.033], [5.682, 13.579, 9.757], [8.487, 7.167, 5.481], [12.313, 4.744, 6.42], [10.228, 0.907, 13.005], [1.598, 2.72, 12.757], [8.251, 7.326, 8.831], [1.955, 10.156, 1.915], [14.457, 5.948, 13.852], [5.132, 2.667, 7.444], [12.87, 11.16, 3.779], [4.925, 10.469, 4.429], [1.913, 5.097, 1.963], [5.991, 4.574, 1.962], [2.853, 2.98, 10.037], [11.871, 3.102, 10.73], [10.907, 6.983, 11.69], [12.551, 0.176, 2.072], [9.135, 4.936, 10.525], [2.932, 12.768, 13.498], [11.117, 7.645, 8.88], [12.788, 13.218, 10.682], [3.848, 0.956, 13.505], [12.351, 9.226, 5.969], [7.125, 1.44, 1.694], [8.679, 7.158, 1.175], [7.418, 1.412, 13.34], [1.262, 2.265, 1.741], [8.357, 13.365, 2.173]], "Te": [[12.621, 0.72, 7.264], [9.173, 13.58, 8.888], [7.244, 2.401, 9.364], [9.653, 4.574, 7.352], [5.177, 5.427, 7.08], [0.171, 9.979, 12.467], [14.343, 5.33, 3.79], [13.182, 2.502, 0.621], [1.513, 13.896, 4.507], [4.412, 12.229, 1.951], [10.993, 7.469, 4.206], [14.315, 6.147, 9.578], [8.71, 9.984, 2.088], [11.229, 6.036, 0.905], [11.295, 11.465, 14.421], [0.434, 13.296, 0.336], [9.67, 13.984, 4.65], [3.678, 4.605, 13.624], [5.455, 7.511, 2.119], [13.922, 1.189, 11.318], [11.597, 10.303, 9.797], [7.924, 8.364, 13.27], [3.891, 3.766, 3.587], [7.515, 9.884, 10.179], [1.902, 2.626, 6.141], [0.423, 8.001, 6.153], [0.024, 11.858, 7.856], [5.596, 13.534, 5.756], [2.858, 9.709, 10.091], [5.428, 9.065, 7.03], [1.832, 13.262, 10.824], [13.93, 8.702, 2.221], [9.098, 10.468, 6.27], [7.987, 4.276, 13.292], [7.356, 12.429, 13.43], [3.506, 8.626, 13.63], [5.567, 6.432, 10.751]]}}, "structure_relaxed_by_dft": {"cubic_cell_side_angstrom": 14.667, "positions_angstrom": {"Ge": [[4.316, 14.381, 3.599], [5.671, 6.861, 13.501], [9.553, 11.049, 12.285], [3.54, 10.651, 7.772], [10.902, 11.962, 7.915], [6.577, 10.257, 0.333], [13.61, 3.633, 8.8], [13.522, 12.189, 13.165], [7.026, 8.98, 4.088], [0.122, 2.874, 4.22], [4.023, 13.135, 7.777], [0.558, 1.672, 8.428], [10.359, 13.367, 11.497], [13.006, 5.314, 11.755], [1.71, 14.16, 7.226], [3.82, 0.559, 10.96], [10.782, 1.616, 3.623], [3.299, 7.194, 10.151], [1.498, 10.395, 6.349], [8.887, 1.654, 7.069], [10.231, 3.676, 0.195], [10.611, 14.066, 0.581], [5.242, 3.799, 11.415], [0.977, 11.372, 4.141], [2.26, 6.667, 12.512], [12.555, 2.425, 5.203], [9.125, 2.991, 2.345], [12.752, 12.784, 6.356], [7.028, 11.355, 7.986]], "Sb": [[6.81, 1.941, 5.18], [13.106, 8.397, 14.126], [7.757, 4.475, 4.118], [5.317, 11.579, 11.623], [3.099, 8.192, 3.899], [2.714, 6.132, 7.776], [5.736, 13.778, 9.777], [8.645, 7.112, 5.747], [12.506, 4.746, 6.626], [10.225, 0.901, 13.079], [1.654, 2.714, 12.763], [8.905, 7.869, 8.618], [1.871, 10.025, 1.99], [14.571, 5.932, 13.849], [5.176, 2.552, 7.501], [12.963, 11.37, 3.904], [4.799, 10.566, 4.489], [1.816, 5.21, 1.968], [5.849, 4.798, 2.031], [2.865, 2.921, 10.08], [11.903, 3.064, 10.802], [10.925, 6.913, 11.44], [12.563, 0.363, 2.118], [9.044, 5.238, 9.97], [2.702, 12.833, 13.539], [11.726, 7.833, 8.846], [12.959, 13.449, 10.833], [3.78, 0.873, 13.635], [12.458, 9.39, 5.962], [7.141, 1.328, 1.642], [8.672, 7.171, 1.269], [7.423, 1.42, 13.379], [1.184, 2.395, 1.756], [8.479, 13.48, 2.148]], "Te": [[12.751, 0.714, 7.186], [9.439, 13.821, 9.057], [7.369, 2.268, 9.315], [9.767, 4.369, 7.217], [5.346, 5.356, 7.229], [0.177, 10.004, 12.631], [14.357, 5.428, 3.799], [13.164, 2.769, 0.828], [1.7, 13.887, 4.447], [4.515, 12.166, 1.999], [11.078, 7.518, 4.357], [0.138, 5.728, 9.881], [8.707, 9.977, 2.146], [11.213, 6.05, 0.965], [11.361, 11.594, 14.586], [0.288, 13.469, 0.279], [9.722, 14.122, 4.658], [3.714, 4.629, 13.63], [5.428, 7.663, 2.282], [13.678, 1.212, 12.067], [11.791, 10.467, 9.903], [7.995, 8.367, 13.406], [3.779, 4.045, 3.709], [7.402, 10.054, 10.405], [1.824, 2.689, 6.242], [0.348, 8.098, 6.255], [0.105, 11.958, 7.963], [5.785, 13.479, 5.803], [2.958, 9.858, 10.218], [5.557, 9.134, 7.158], [1.885, 13.409, 10.865], [13.902, 8.772, 2.182], [9.148, 10.642, 6.475], [8.037, 4.206, 13.295], [7.48, 12.463, 13.634], [3.586, 8.613, 13.73], [5.77, 6.426, 10.787]]}}, "structure_as_vasp_had_left_it": {"cubic_cell_side_angstrom": 14.653, "positions_angstrom": {"Ge": [[4.327, 14.331, 3.553], [5.664, 6.876, 13.466], [9.484, 11.021, 12.277], [3.513, 10.721, 7.787], [10.873, 11.908, 7.897], [6.538, 10.269, 0.361], [13.569, 3.749, 8.762], [13.502, 12.176, 13.232], [6.984, 8.889, 4.078], [0.143, 2.836, 4.198], [3.982, 13.216, 7.758], [0.511, 1.744, 8.552], [10.295, 13.335, 11.474], [12.982, 5.295, 11.795], [1.643, 14.252, 7.184], [3.799, 0.595, 10.964], [10.8, 1.627, 3.62], [3.24, 7.167, 10.135], [1.498, 10.415, 6.353], [8.888, 1.681, 7.035], [10.334, 3.703, 0.195], [10.592, 14.022, 0.589], [5.253, 3.788, 11.389], [0.959, 11.357, 4.136], [2.285, 6.687, 12.527], [12.57, 2.396, 5.215], [9.176, 3.034, 2.334], [12.728, 12.777, 6.367], [7.031, 11.373, 7.986]], "Sb": [[6.829, 1.991, 5.126], [13.104, 8.374, 14.105], [7.781, 4.538, 4.09], [5.239, 11.601, 11.609], [3.082, 8.112, 3.921], [2.671, 6.018, 7.777], [5.715, 13.796, 9.776], [8.635, 7.124, 5.845], [12.497, 4.775, 6.526], [10.314, 0.881, 13.046], [1.671, 2.748, 12.77], [8.784, 7.695, 8.807], [1.846, 9.966, 2.012], [14.61, 5.926, 13.854], [5.166, 2.613, 7.441], [12.929, 11.34, 3.91], [4.775, 10.492, 4.511], [1.842, 5.169, 1.946], [5.872, 4.76, 1.978], [2.87, 2.974, 10.054], [11.855, 3.072, 10.739], [10.928, 6.957, 11.533], [12.565, 0.335, 2.116], [9.177, 5.044, 10.158], [2.739, 12.845, 13.587], [11.62, 7.767, 8.856], [12.89, 13.274, 10.828], [3.812, 0.915, 13.647], [12.488, 9.372, 5.999], [7.162, 1.406, 1.592], [8.696, 7.172, 1.291], [7.516, 1.471, 13.301], [1.215, 2.35, 1.728], [8.428, 13.495, 2.137]], "Te": [[12.684, 0.73, 7.245], [9.401, 13.785, 9.022], [7.345, 2.311, 9.282], [9.783, 4.377, 7.214], [5.331, 5.415, 7.132], [0.176, 10.013, 12.628], [14.352, 5.391, 3.777], [13.205, 2.625, 0.637], [1.7, 13.873, 4.383], [4.487, 12.093, 1.968], [11.051, 7.539, 4.393], [14.638, 5.906, 9.85], [8.671, 9.973, 2.185], [11.278, 6.065, 1.017], [11.335, 11.538, 14.622], [0.31, 13.4, 0.381], [9.708, 14.125, 4.641], [3.742, 4.633, 13.637], [5.4, 7.618, 2.231], [13.889, 1.19, 11.515], [11.712, 10.404, 9.909], [7.991, 8.361, 13.407], [3.812, 3.931, 3.659], [7.352, 10.045, 10.418], [1.841, 2.642, 6.211], [0.447, 8.063, 6.285], [0.081, 11.936, 7.978], [5.778, 13.477, 5.804], [2.912, 9.874, 10.215], [5.508, 9.163, 7.182], [1.857, 13.429, 10.912], [13.852, 8.746, 2.217], [9.114, 10.568, 6.477], [8.121, 4.276, 13.234], [7.424, 12.484, 13.627], [3.613, 8.653, 13.71], [5.732, 6.42, 10.75]]}}, "electronic_dielectric_constant": null, "notes_on_the_results": {"why_null": "Values of refractive_index that aren't known to be sound are left out. Values of youngs_modulus_gpa, bulk_modulus_gpa and shear_modulus_gpa that aren't known to be sound are left out."}, "run_times": ["melt and quench on a learned NEP in LAMMPS, and an anneal on PET-MAD-S 1.6, 6 runs (100 atoms): 692 to 1,111 s each on 4 vCPUs (AMD EPYC, Intel Xeon).", "r²SCAN+rVV10 relaxation in our DFT code, 6 runs (100 atoms): 57 to 95 s each on 8 vCPUs (AMD EPYC).", "r²SCAN optical spectrum and HSE06 levels in our DFT code, 6 runs (100 atoms): 121 to 206 s each on 16 vCPUs (AMD EPYC, Intel Xeon)."]}